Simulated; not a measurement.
{"formula": "LiPmSmZn", "space_group": "P4mm", "property": "magnetic ground state among collinear orders", "method": {"name": "r²SCAN", "program": "our DFT code", "known_error": "On metals with no moment on V to Ni or in an f shell in our tests, it told rightly whether a magnet has a net moment or is an antiferromagnet in 4 of 7, gave moments to 7 of 18 that have no magnetic order, and made weak magnets' moments several times too large. Its competing phases and elements may have used any of our builds. Put on one zero, their energies agreed within 0.13 meV per atom in nine of ten, but about one magnetic run in fifty ended in another state."}, "notes": ["The moments are spins alone, and a site's is that within a sphere whose radius is about 0.4 of its atom's shortest bond.", "The polarisation is averaged over about 0.1 eV.", "Pm and Sm are calculated as trivalent, with their 4f electrons held in the core, so those moments and levels are left out. Their PAW files are pslibrary's, regenerated with an added f projector that was set by agreement with VASP."], "caution": "Some of these results are doubtful; see the notes after them.", "structure": {"cell": {"a": 3.712, "c": 7.48}, "sites": [["Li", "1a", 0, 0, 0], ["Pm", "1b", 0.5, 0.5, 0.2779], ["Sm", "1b", 0.5, 0.5, 0.7271], ["Zn", "1a", 0, 0, 0.5057]], "relaxed_in": "r²SCAN", "starting_structure": "a calculated one from the Alexandria database"}, "values": {"magnetic_order_without_4f_moments": "ferromagnetic", "kind_of_order_is_decided_in_this_method": false, "net_moment_without_4f_moments_μB_per_formula_unit": 0.34, "magnetisation_without_4f_moments_T": 0.039, "site_moments_without_4f_moments_μB": {"Pm": 0.1, "Sm": 0.05}, "spin_polarisation_at_fermi_level_percent_without_4f_moments": 3, "list_of_orders": [{"order": "parallel spins", "energy_meV_per_magnetic_atom": 0}, {"order": "no moments", "energy_meV_per_magnetic_atom": 2.9}]}, "ground_state": {"method": "r²SCAN", "program": "our DFT code", "energy_above_hull_meV_per_atom": 44}, "notes_on_the_results": {"notes": ["By their coarse meshes of k-points, the list's energies can be several meV off.", "Its only moments lie outside the 4f shells of Pm and Sm. The real crystal's order would be set by the 4f moments, which are left out.", "The magnetic order is undecided, since the lowest states are too close to rank with confidence. One of them has no moments, and the values are for another. DFT often gives a metal weak moments, outside its 4f shells, that the real one lacks, so this one's may not be real. In the real crystal, ordered 4f spins can induce such weak moments, and set their order.", "No state is clearly lower than this one, of those found from six collinear starts. The list's distances and energies, per Pm or Sm atom, are from rougher runs with fewer k-points, on the structure relaxed from parallel spins. With the two compared states relaxed and with the full k-points, the best other state lies 3.1 meV per Pm or Sm atom higher. One rougher run, whose opposed spins are slight within the atomic spheres, ended 2.7 meV per Pm or Sm atom above parallel spins, and isn't counted among the other states."]}}